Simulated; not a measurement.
{"formula": "InHfSe2", "space_group": "R3m", "property": "plasma frequency and Fermi velocity", "method": {"name": "r²SCAN+rVV10", "program": "The DFT code and BoltzTraP2 26.3.1", "known_error": "In our tests on 28 metals, its plasma frequencies missed the measured ones by 13% in the median and were mostly too high, most of all in the magnets Fe and FeSn, at 1.7 and 2.6 times the measured."}, "notes": ["BoltzTraP2 interpolated the bands from 256 irreducible k-points. The sums over the Fermi surface are at 300 K, without spin–orbit coupling. The plasma frequency is Drude's, unscreened. All electrons are taken to have one mean free path λ, which isn't calculated. Correlations that make electrons heavier are left out."], "structure": {"cell": {"a": 3.662, "c": 26.112}, "sites": [["In", "3a", 0, 0, 0], ["Hf", "3a", 0, 0, 0.1637], ["Se", "3a", 0, 0, 0.5591], ["Se", "3a", 0, 0, 0.7681]], "relaxed_in": "r²SCAN+rVV10", "starting_structure": "a calculated one from the Alexandria database"}, "values": {"plasma_frequency_eV": 3.61, "rms_fermi_velocity_1e5_m_per_s": 5.46, "resistivity_times_mean_free_path_1e-16_ohm_m2": 21.9, "lowest_plasma_frequency_eV": 1.79, "highest_plasma_frequency_eV": 4.23, "resistivity_times_mean_free_path_along_best_axis_1e-16_ohm_m2": 16.1, "resistivity_times_mean_free_path_along_worst_axis_1e-16_ohm_m2": 81.0}, "ground_state": {"method": "r²SCAN+rVV10", "program": "dft", "energy_above_hull_meV_per_atom": 90, "magnetic_order": "none"}, "notes_on_the_results": {"notes": ["The plasma frequency is 4.23 eV in the ab plane and 1.79 along c, with a root mean square of 3.61. On their own k-mesh, these sums have 0.42 states per eV and atom at the Fermi level.", "The resistivity times λ is 16.1 × 10⁻¹⁶ Ω m² in the ab plane and 81.0 along c, with a harmonic mean of 21.9."]}, "run_times": {"this_property": ["r²SCAN+rVV10 single point with band energies, 3 runs (4 atoms, 512 k-points): from 10 s (bands at 88 k-points) to 29 s (bands at 320 k-points) on 4 vCPUs (AMD EPYC), summing to 55 s.", "BoltzTraP2, band interpolation and Boltzmann transport, 2 runs (4 atoms, 2 bands): 4 s (88 irreducible k-points) and 4 s (256 irreducible k-points) on 4 vCPUs (Intel Xeon).", "Together these used 4.2 vCPU-minutes."]}}